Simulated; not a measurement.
{"formula": "La3Ga5SiO14", "space_group": "P3", "property": "lattice thermal conductivity", "of": {"temperature_K": 600}, "method": {"name": "the phonons' Boltzmann equation with three-phonon, four-phonon and isotope scattering, and wave-like tunnelling between branches, on forces from r²SCAN", "program": "The DFT code, phono3py 4.13 and FourPhonon 1.3, with our own scripts for the force constants", "known_error": "In our tests near 300 K, some in PBEsol, crystals that were too anharmonic for this method or had imaginary modes came out at 0.3 to 4 times the measured value."}, "notes": ["The crystal is taken as perfectly ordered, and any mixing of its elements on one kind of site, as in a solid solution, would usually lower the conductivity, and greatly if their masses differ widely.", "An element's sites are numbered in the order in which the structure lists them.", "Wavevectors q are in the reciprocal axes of the conventional cell.", "The remaining notes are on the crystal's structure and ground state.", "The gap in r²SCAN is typically 20 to 30% too narrow, by our tests."], "caution": "Some of these results are doubtful; see the notes after them.", "structure": {"cell": {"a": 8.182, "c": 5.086}, "sites": [["La", "3d", 0.329, 0.0819, 0], ["Ga", "1a", 0, 0, 0.4862], ["Ga", "1b", "1/3", "2/3", 1.0194], ["Ga", "3d", 0.098, 0.6648, 0.5038], ["Si", "1c", "2/3", "1/3", 0.5542], ["O", "1a", 0, 0, 0.8424], ["O", "1c", "2/3", "1/3", 0.2372], ["O", "3d", -0.0067, 0.7928, 0.3346], ["O", "3d", 0.121, 0.5078, 0.2707], ["O", "3d", 0.2122, 0.4378, 0.7992], ["O", "3d", 0.5137, 0.3811, 0.6917]], "relaxed_in": "r²SCAN", "starting_structure": "a calculated one from the Materials Project"}, "values": {"conductivity_W_per_m_K": null}, "ground_state": {"method": "r²SCAN", "program": "dft", "energy_above_hull_meV_per_atom": 1, "magnetic_order": "none"}, "notes_on_the_results": {"notes": ["The conductivity isn't settled, since at 600 K the calculated widths of its phonons are on average 19.4% of their frequencies, counting none as over 100%, and we trust this perturbation theory only up to 8%. Without four-phonon scattering, whose calculated rates are unsure once they are so high, the mean width would be 8.3%. The fitted force constants give no imaginary phonon.", "The solution itself came to 1.01 W/(m K), as a mean over directions. That and the figures below may be far off, and count as no values. In our tests, crystals that were too anharmonic mostly came out at 0.4 to 0.9 times their measured conductivities, but CuI at 4 times. The force constants were fitted to the forces in 92 randomly displaced supercells, with Born charges found by perturbation theory with r²SCAN.", "By direction, the solution came to 0.97 W/(m K) in the plane of a and b, and 1.10 along c.", "The heat capacity is 2.97 MJ/(m³ K). In displacements as large as classical thermal motion's, the cubic forces are 22% of the harmonic ones. The strongest bonds set that figure, which says little of a loosely held atom. Over all the modes, most of which carry little heat, the phonons' widths are on average 19.4% of their frequencies, and would be 8.3% without four-phonon scattering. Four-phonon collisions make 49% of the scattering of those that carry the heat.", "Half of the heat is carried by phonons below 149 cm⁻¹, and nine tenths below 551, in a spectrum that reaches 987 and whose widest gap runs from 755 to 854. Half is carried by free paths of over 0.22 nm, in modes that hold 8.6% of the heat capacity. Half is carried by phonons that are faster than 1.2 km/s, and half by those that live longer than 0.18 ps. These medians follow whichever modes still carry the heat, so more scattering can raise them.", "By frequency, in steps of 100 cm⁻¹ from zero, the shares of the heat are 40, 21, 14, 8, 3, 6, 3 and 2%, with 4% above 800. By branch, counted from the lowest at each wavevector, the first 6 carry 12, 12, 10, 1, 1 and 1%, and the other 63 together 62%.", "These are the 8 modes with the largest shares of the heat on this mesh of 225 wavevectors, each with its number of equivalent wavevectors, its frequency, speed and lifetime, and their joint share: branch 1 at q = (1/5, 0, 0), ×6, 20 cm⁻¹, 2.6 km/s, 0.84 ps, 3.5%; branch 2 at q = (1/5, 0, 1/9), ×6, 36 cm⁻¹, 2.7 km/s, 0.86 ps, 3.0%; branch 3 at q = (0, 0, 1/9), ×2, 48 cm⁻¹, 6.3 km/s, 0.42 ps, 2.7%; branch 2 at q = (0, 0, 1/9), ×2, 22 cm⁻¹, 2.8 km/s, 2.1 ps, 2.6%; branch 2 at q = (1/5, 0, 0), ×6, 25 cm⁻¹, 2.2 km/s, 0.71 ps, 2.1%; branch 3 at q = (1/5, 0, 1/9), ×6, 54 cm⁻¹, 3.2 km/s, 0.27 ps, 1.4%; branch 1 at q = (0, 1/5, 1/9), ×6, 33 cm⁻¹, 2.9 km/s, 0.29 ps, 1.2%; branch 3 at q = (0, 1/5, 1/9), ×6, 55 cm⁻¹, 3.8 km/s, 0.15 ps, 1.1%. The modes nearest Γ also stand for the longer waves that the mesh misses, so their shares, and those of the lowest frequencies, depend on the mesh. The four-phonon rates are sampled at random, so the lifetime and share of a mode that is scattered mostly that way can be far off.", "It would be 30% higher without four-phonon scattering, the same with one isotope of each element, and the same by relaxation times, which treat every collision as resisting the flow. Tunnelling between modes gives 88% of it, or 0.89 W/(m K), which is left out of the shares of the heat above. In grains of 100 nm, whose walls scatter every phonon, it is 1.01 W/(m K), or 100% as much. That includes 0.89 W/(m K) of tunnelling, which was calculated again with the walls' scattering added to the modes' widths. Of the heat in those grains, tunnelling aside, half is carried below 151 cm⁻¹ and nine tenths below 552, and the lowest three branches carry 33%. With tunnelling, the conductivity within such a grain is 0.97 W/(m K) along a, 0.97 along b and 1.10 along c. Tunnelling isn't calculated again for the mean values without four-phonon scattering and with one isotope of each element, but is held at 0.89 W/(m K).", "By the fitted force constants, the lowest optical mode at Γ is 60 cm⁻¹, with 70% of its kinetic energy on O (26% on O4 and 18% on O5), 18% on La and 12% on Ga; and the lowest mode of the waves that double the cell, at M, is 17 cm⁻¹, with 43% of its kinetic energy on O (19% on O4 and 12% on O5), 31% on Ga (21% on Ga3) and 24% on La. Under 40 cm⁻¹ the fit can be off by tens of cm⁻¹, and can hide a weak instability. A mode can be low because its atoms are heavy, so these shares needn't show which atom is held most loosely.", "At 600 K its phonons are strongly damped. Heat then also shifts their frequencies, which is left out, and can change the value by a third or more. The widths and the four-phonon share may be too high, and the conductivity too low, since the crystal has stiff bonds, with phonons up to 987 cm⁻¹, and where such bonds swing, as in a molecular ion, this method can overstate four-phonon scattering.", "A separate calculation of its harmonic spectrum, by frozen waves, found no imaginary mode at its own wavevectors."]}, "run_times": {"this_property": ["Drawing of randomly displaced supercells: 3 s on 4 vCPUs (AMD EPYC).", "r²SCAN single point, 84 runs: from 9 s (92 atoms, 4 k-points) to 38 s (115 atoms, 2×2×2 k-mesh) on 16 vCPUs (AMD EPYC), summing to 22 min.", "r²SCAN single point, 12 runs: from 22 s to 26 s (both of those: 69 atoms, 4 k-points) on 4 vCPUs (AMD EPYC), summing to 4.7 min.", "r²SCAN DFPT permittivity and Born charges with their ground state (23 atoms, 36 k-points, further k-points of its own for the field's response): 42 s on 4 vCPUs (AMD EPYC).", "phono3py and FourPhonon, phonon Boltzmann transport with three-phonon scattering and randomly sampled four-phonon processes, after a fit of force constants to given forces (23 atoms, 225 three-phonon q-points): 5.6 min on 16 vCPUs (AMD EPYC).", "Together these used 7.7 vCPU-hours."]}}